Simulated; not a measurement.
{"formula": "Sc4Pd5Au", "space_group": "C2/m", "property": "relaxed structure and formation energy", "method": {"name": "r²SCAN", "program": "dft", "known_error": "On alloys and other crystals with few anions or none in our tests, it missed measured formation enthalpies by 0.05 eV per atom and volumes by 1.5% on average. Its competing phases and elements may have used any of our builds. Put on one zero, their energies agreed within 0.13 meV per atom in nine of ten, but about one magnetic run in fifty ended in another state."}, "notes": ["A learned potential took the relaxation's first steps, and DFT finished it. No distortion of lower symmetry was looked for, except any that an order of spins or orbitals brings, so the crystal may be unstable against one.", "The values with spin–orbit coupling rest on a further run, with no atom moved. All the others leave it out.", "The hull is built from a list of measured and predicted phases of these elements, in the same method. Most of those were relaxed by a learned potential and then loosely by DFT, which in a few left the potential's cell as it was.", "In our tests the cohesive energies of 22 transition metals missed by 0.4 eV per atom on average, and a compound carries its elements' errors in proportion.", "The states at the Fermi level are averaged over about 0.1 eV.", "A label such as Sc1 counts that element's sites, in the structure's order.", "The formation energy is relative to hcp Sc (ferromagnetic in r²SCAN, unlike the real metal; the moments lower that metal by about 40 meV per Sc atom), fcc Pd (ferromagnetic in r²SCAN, unlike the real metal; the moments lower that metal by about 10 meV per Pd atom) and fcc Au.", "Our list of phases has no other structure of this formula, so none was compared."], "structure": {"cell": {"a": 14.814, "b": 4.491, "c": 5.597, "beta": 111.17}, "sites": [["Sc", "4i", 0.1985, 0, 0.7875], ["Sc", "4i", 0.4104, 0, 0.6771], ["Pd", "2a", 0, 0, 0], ["Pd", "4i", 0.2105, 0, 0.3051], ["Pd", "4i", 0.389, 0, 0.1441], ["Au", "2c", 0, 0, 0.5]], "relaxed_in": "r²SCAN", "before_relaxation": {"source": "a calculated one from the Alexandria database", "space_group": "C2/m", "cell": {"a": 14.8, "b": 4.551, "c": 5.623, "beta": 110.56}, "sites": [["Sc", "4i", 0.1986, 0, 0.7903], ["Sc", "4i", 0.4101, 0, 0.6762], ["Pd", "2a", 0, 0, 0], ["Pd", "4i", 0.211, 0, 0.3074], ["Pd", "4i", 0.3889, 0, 0.145], ["Au", "2c", 0, 0, 0.5]]}}, "values": {"formation_energy_eV_per_atom": -0.865, "energy_above_hull_meV_per_atom": 46, "cohesive_energy_eV_per_atom": 4.87, "band_gap_eV": 0.0, "states_at_fermi_level_per_eV_per_atom": 0.61, "unenhanced_sommerfeld_coefficient_mJ_per_K2_per_mol_of_atoms": 1.43, "density_g_per_cm3": 8.69, "volume_Å3_per_atom": 17.36, "magnetic_order": "none", "formation_energy_with_spin_orbit_eV_per_atom": -0.868, "band_gap_with_spin_orbit_eV": 0.0, "states_at_fermi_level_with_spin_orbit_per_eV_per_atom": 0.6, "dimensions_of_bonding": 3, "is_polar": false, "nearest_neighbours_Å": {"Sc–Pd": 2.69, "Pd–Au": 2.8, "Sc–Au": 2.8}, "neighbours": {"Sc1": "7 Pd at 2.69 to 2.84 Å, 1 Au at 2.80 Å and 5 Sc (2 at 3.23, 2 at 3.37 and 1 at 3.41 Å)", "Sc2": "8 Pd at 2.74 to 2.94 Å, 2 Au at 2.96 Å and 3 Sc (2 at 3.37 and 1 at 3.41 Å)", "Pd1": "2 Au at 2.80 Å, 4 Sc at 2.89 Å and 6 Pd (2 at 2.97 and 4 at 3.06 Å) [cuboctahedron]", "Pd2": "7 Sc at 2.76 to 2.94 Å and 6 Pd at 2.97 to 3.30 Å", "Pd3": "6 Sc at 2.69 to 2.88 Å, 2 Au at 3.06 Å and 5 Pd (2 at 3.06, 1 at 3.09 and 2 at 3.30 Å)", "Au": "6 Sc (2 at 2.80 and 4 at 2.96 Å) and 6 Pd (2 at 2.80 and 4 at 3.06 Å) [distorted cuboctahedron]"}, "lowest_mixture_of_other_formulas": [{"formula": "Sc3Pd4", "space_group": "R-3", "share_of_atoms": 0.583, "formation_energy_eV_per_atom": -0.918, "structure_is_by_analogy": true}, {"formula": "Sc3Pd5", "space_group": "Cmcm", "share_of_atoms": 0.267, "formation_energy_eV_per_atom": -0.917, "structure_is_from": "OQMD"}, {"formula": "ScAu2", "space_group": "I4/mmm", "share_of_atoms": 0.15, "formation_energy_eV_per_atom": -0.874, "structure_is_from": "the Materials Project"}], "energy_above_that_mixture_meV_per_atom": 46}, "notes_on_the_results": {"notes": ["No lower state came from starting with parallel or opposed spins."]}, "run_times": {"relaxation_and_ground_state": ["The learned potential PET-MAD, first guess at the structure, which DFT may not use (10 atoms): 9 s on 4 vCPUs (AMD EPYC).", "r²SCAN single point, 3 runs (10 atoms): from 16 s (48 k-points, spin-polarised) to 19 s (200 k-points, light settings) on 4 vCPUs (AMD EPYC), summing to 53 s.", "r²SCAN single point, 9 runs: from 8 s (10 atoms, 200 k-points, spin-polarised, light settings) to 22 s (20 atoms, 120 k-points, spin-polarised, light settings) on 16 vCPUs (AMD EPYC), summing to 2.0 min.", "r²SCAN relaxation (10 atoms, 243 k-points, 5 steps): 14 s on 16 vCPUs (AMD EPYC).", "r²SCAN single point with band energies (10 atoms, 243 k-points, bands at 372 k-points): 16 s on 16 vCPUs (AMD EPYC).", "r²SCAN single point with density of states (10 atoms, 120 k-points, 960-point k-mesh for the density of states): 14 s on 16 vCPUs (AMD EPYC).", "r²SCAN+SOC single point with density of states (10 atoms, 120 k-points, 960-point k-mesh for the density of states): 1.9 min on 16 vCPUs (AMD EPYC).", "Together these used 77 vCPU-minutes."]}}